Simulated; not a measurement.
{"formula": "MnO2", "space_group": "R-3m", "property": "electric field gradients and quadrupole couplings", "method": {"name": "r²SCAN+U+rVV10 (U = 1.7 eV on Mn)", "program": "dft", "known_error": "In our tests on 74 crystals, none a known magnet or with a U, 83 quadrupole couplings lay typically 10% from the measured ones, but small ones can be far off, and in four salts with nearly degenerate d orbitals Fe's Mössbauer splittings were mostly 1.6 to 3 times too large."}, "notes": ["The gradients are for atoms at rest. Vzz is the tensor's principal value of largest size. A coupling is the size of eQVzz/h, for the isotope's tabulated quadrupole moment Q (Stone, IAEA, INDC(NDS)-0833, 2021). A site's number counts its element's sites in the structure's order.", "The gradients are those of the magnetic state, whose order, uneven filling of the orbitals or slight distortion can give a site a gradient or an asymmetry that the structure's symmetry forbids. Where it makes a site's atoms differ, the largest is given. An NQR line leaves out the hyperfine field of that order, which would split it.", "The remaining notes are on the crystal's structure and ground state.", "In our tests on oxides, the gap in r²SCAN with a U missed measured ones by 0.5 eV on average, and was about as often too wide as too narrow.", "r²SCAN+U+rVV10 can choose the wrong magnetic order, or give one to a crystal that really has none."], "caution": "The crystal's structure or ground state is in some doubt; see the notes after the results.", "structure": {"cell": {"a": 2.863, "c": 26.515}, "sites": [["Mn", "6c", 0, 0, 0.0835], ["O", "6c", 0, 0, 0.2142], ["O", "6c", 0, 0, 0.3811]], "relaxed_in": "r²SCAN+U+rVV10 (U = 1.7 eV on Mn)", "starting_structure": "a calculated one from the Open Quantum Materials Database"}, "values": {"sites": {"Mn": {"Vzz_1e21_V_per_m2": 2.0, "asymmetry": 0.0, "Vzz_axis": "along c", "isotope": "55Mn", "quadrupole_coupling_size_MHz": 16.0, "highest_NQR_line_MHz": 4.79}, "O1": {"Vzz_1e21_V_per_m2": -3.5, "asymmetry": 0.0, "isotope": "17O", "quadrupole_coupling_size_MHz": 2.16, "highest_NQR_line_MHz": 0.649}, "O2": {"Vzz_1e21_V_per_m2": -3.48, "asymmetry": 0.0, "isotope": "17O", "quadrupole_coupling_size_MHz": 2.16, "highest_NQR_line_MHz": 0.647}}}, "ground_state": {"method": "r²SCAN+U+rVV10", "program": "dft", "energy_above_hull_meV_per_atom": 73, "magnetic_order": "ferromagnetic", "kind_of_order_is_decided_in_this_method": false}, "notes_on_the_results": {"notes": ["By Löwdin's projections, Mn's d orbitals hold 4.97 electrons, and dxy + dx²−y² − (dxz + dyz)/2 − dz² is −0.02, with z along the axis of Vzz. These counts move charge from anions to cations, so they compare only between sites with like neighbours, and to about 0.03 electron. A positive imbalance makes Vzz more positive, but uneven p orbitals, which aren't counted, often outweigh it.", "The remaining notes are on the crystal's structure and ground state.", "The crystal's relaxation began in space group P-1 with 6 atoms in the primitive cell, and ended within 0.03 Å of the higher symmetry of space group R-3m.", "The crystal lies 73 meV per atom above another structure of this formula, a measured one (COD 1514234) in space group P4_2/mnm.", "The magnetic order is undecided, since the lowest states are too close to rank with confidence.", "The gap depends on the order: in r²SCAN+U+rVV10 and on the same k-points, another state, with opposed spins and no net moment, has a gap that is 0.14 eV wider."]}, "run_times": {"this_property": ["r²SCAN+U+rVV10 single point with electric field gradients (6 atoms, 728 k-points, spin-polarised): 11 s on 16 vCPUs (AMD EPYC).", "r²SCAN+U+rVV10 single point (6 atoms, 728 k-points, spin-polarised): 31 s on 16 vCPUs (Intel Xeon).", "Together these used 11 vCPU-minutes."]}}